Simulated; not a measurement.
{"formula": "Ca2YBiO6", "space_group": "R3", "property": "spin–orbit splittings at the band edges", "method": {"name": "r²SCAN with spin–orbit coupling", "program": "dft", "known_error": "In our tests on 11 semiconductors with no atom heavier than tellurium, r²SCAN's split-off energies were typically 5% under the measured ones (in Carrier and Wei, arXiv:cond-mat/0403409), while its gaps are usually too narrow, and its spin splittings have had only one test against measurement (Sakano et al., arXiv:1205.3005)."}, "notes": ["The bands, and so the gap, were made self-consistent with spin–orbit coupling, with no atom moved.", "Coordinates of k are in the reciprocal axes of the conventional cell.", "The remaining notes are on the crystal's structure and ground state.", "The gap in r²SCAN is typically 20 to 30% too narrow, by our tests."], "values": {"r²SCAN_gap_without_the_coupling_eV": 2.78, "r²SCAN_gap_with_the_coupling_eV": 2.81, "valence_top_at": "near k = (0.52, −0.04, 0.44)", "conduction_bottom_at": "Γ", "valence_spin_splitting_meV": 4, "valence_spin_splitting_coefficient_α_eV_Å": "under 0.05", "conduction_spin_splitting_meV": 0, "conduction_spin_splitting_coefficient_α_eV_Å": "under 0.05"}, "structure": {"cell": {"a": 5.77, "c": 14.835}, "sites": [["Ca", "3a", 0, 0, 0], ["Ca", "3a", 0, 0, 0.4981], ["Y", "3a", 0, 0, 0.2212], ["Bi", "3a", 0, 0, 0.7152], ["O", "9b", 0.0594, 0.3415, 0.7849], ["O", "9b", 0.0678, 0.7001, 0.2893]], "relaxed_in": "r²SCAN", "starting_structure": "a calculated one from the Alexandria database"}, "ground_state": {"method": "r²SCAN", "program": "dft", "energy_above_hull_meV_per_atom": 0, "magnetic_order": "none"}, "notes_on_the_results": {"notes": ["Without the coupling, neither edge is a threefold level that lies clear of the other bands, so no split-off energy is given.", "Spins at the valence edge: the band's two branches lie 4.4 meV apart. The edge lies 0.053 Å⁻¹ from the zone-boundary point k = (0.5, 0, 0.5), where time reversal makes them meet, and under 1 meV higher than the band there. Near that point they have no splitting that is linear in k, or one with a coefficient under 0.05 eV Å. The fit gives about 0.045, which is too small to be resolved here.", "Spins at the conduction edge: the band's two branches lie within 1 meV of each other. Near Γ they have no splitting that is linear in k, or one with a coefficient under 0.05 eV Å. The fit gives about 0.014, which is too small to be resolved here."]}, "run_times": {"this_property": ["r²SCAN+SOC single point with band energies (10 atoms, 4×4×4 k-mesh, with a search for the band edges over many further k-points): 17 s on 16 vCPUs (AMD EPYC)."]}}